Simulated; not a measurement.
{"formula": "Y3BiSe6", "space_group": "Cmc2_1", "property": "Bader charges", "method": {"name": "r²SCAN+rVV10, with Bader's analysis of the density", "program": "our DFT code", "known_error": "In our tests on over 100 crystals, our DFT code's and VASP's mean charges of an element differed by 0.01 e in the median, and by about 0.3 e at most, in perchlorates, where our DFT code's match a calculation with all the electrons."}, "notes": ["Sites are numbered by element in the order of the structure's list, and are given only where an element's atoms differ by 0.05 e or more.", "A Bader charge is not an oxidation state: in a salt it's usually smaller, and in an alloy it also counts how the atoms share the space.", "Our own script averages the atoms' charges, and gives any maximum of the density on a bond between two like atoms of a non-metal or metalloid to those atoms.", "The values leave out spin–orbit coupling.", "The remaining notes are on the crystal's structure and ground state.", "Without spin–orbit coupling, the gap in r²SCAN+rVV10 of a compound of Pb, Bi or Po can be far wider than the real one, as it is in PbTe and Bi₂Te₃.", "With spin–orbit coupling a gap in r²SCAN+rVV10 is usually too narrow, so it needn't be nearer the real one than the gap without."], "caution": "The crystal's structure or ground state is in some doubt; see the notes after the results.", "values": {"mean_charges_e": {"Y": 1.97, "Bi": 1.1, "Se": -1.17}, "charges_of_unlike_sites_e": {"Se1": -1.08, "Se2": -1.21, "Se3": -1.3, "Se4": -1.06}, "mean_basin_volumes_Å3": {"Y": 15.5, "Bi": 26.6, "Se": 33.0}}, "structure": {"cell": {"a": 11.021, "b": 13.909, "c": 7.077}, "sites": [["Y", "4a", 0, 0.0926, 0], ["Y", "8b", 0.185, 0.3992, 0.1018], ["Bi", "4a", 0, 0.3202, 0.6174], ["Se", "4a", 0, 0.2676, 0.234], ["Se", "4a", 0, 0.4926, 0.8714], ["Se", "8b", 0.1664, 0.0347, 0.2948], ["Se", "8b", 0.173, 0.2294, 0.8295]], "relaxed_in": "r²SCAN+rVV10", "starting_structure": "a calculated one from the Alexandria database"}, "ground_state": {"method": "r²SCAN+rVV10", "program": "our DFT code", "energy_above_hull_meV_per_atom": 71, "magnetic_order": "none"}, "notes_on_the_results": {"notes": ["The remaining notes are on the crystal's structure and ground state.", "The ground state's band edges weren't searched for again with spin–orbit coupling, so its gap with that may be too wide."]}, "run_times": {"this_property": ["Our DFT code, r²SCAN+rVV10 single point with Bader charges (20 atoms, 90 k-points): 37 s on 16 vCPUs (Intel Xeon)."]}}